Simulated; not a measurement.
{"formula": "Sr2TeF2", "space_group": "I4/mmm", "property": "point defect", "of": {"defect": "F on Te's site"}, "method": {"name": "HSE06 supercell at one k-point, with the atoms held where r²SCAN left them after a search in PBEsol, and corrected for its size", "program": "VASP 6.6.1, with our DFT code for the band gap and the permittivities, and pydefect 0.10.1 for the correction"}, "notes": ["Charges from +1 to −1 were calculated, in a supercell of 60 atoms whose images lie 11.8 Å apart. There, at one mean-value k-point, away from Γ, VASP relaxed twelve defect structures with PBEsol, and then, with r²SCAN, the best at each charge that the defect held. A relaxation stops, often at its first step in the second functional, once it is predicted to gain under 4 meV more in the first or 8 meV in the second, and that gain is counted. One that runs out of steps may have up to 50 meV left. The size correction (after Kumagai and Oba) uses a static permittivity of 10.7 to 11.8 by axis.", "The remaining notes are on the crystal's structure and ground state.", "The gap in r²SCAN is typically 20 to 30% too narrow, by our tests."], "caution": "Some of these results are doubtful; see the notes after them.", "values": {"host_band_gap_eV": 3.12, "stable_charges": [1, 0, -1], "transition_levels": [{"charges": "+1/0", "above_valence_band_eV": 2.3, "below_conduction_band_eV": 0.82}, {"charges": "0/-1", "above_valence_band_eV": 2.93, "below_conduction_band_eV": 0.19}]}, "structure": {"cell": {"a": 4.161, "c": 13.18}, "sites": [["Sr", "4e", 0, 0, 0.3534], ["Te", "2a", 0, 0, 0], ["F", "4d", 0, 0.5, 0.25]], "relaxed_in": "r²SCAN", "starting_structure": "a calculated one, made by putting other elements into a structure from the Materials Project or the Crystallography Open Database and relaxing it with the learned potential PET-OMat"}, "ground_state": {"method": "r²SCAN", "program": "our DFT code", "energy_above_hull_meV_per_atom": 16, "magnetic_order": "none"}, "notes_on_the_results": {"notes": ["VASP then ran HSE06 on three of the defect's structures and on the perfect cell, with the atoms held. Those are the states that were stable in r²SCAN or might become so, and the hybrid hasn't tested any other charge. The valence-band top is the perfect cell's highest level, moved by r²SCAN's step from its k-point to the true top, and the gap of 3.1 eV is HSE06's by our DFT code. These values leave out spin–orbit coupling, which narrows the ground state's gap by 0.04 eV.", "As the Fermi level rises through the gap, the defect's charge goes from +1 to 0, then −1. (+1/0) lies 2.30 eV above the valence-band top and 0.82 eV below the conduction-band bottom. (0/−1) lies 2.93 eV above the valence-band top and 0.19 eV below the conduction-band bottom.", "Counting from the valence-band top, the study from r²SCAN's energies, in the same gap, has (+1/0) at 2.22 eV; (0/−1) at 2.96 eV.", "At a charge of +1, it has 5 Sr at 2.71 to 3.00 Å, 4 F at 2.74 to 2.83 Å and 4 Te at 4.18 to 4.31 Å, where Te had 8 Sr at 3.52 Å, 8 F at 3.90 Å and 4 Te at 4.16 Å (of which 4 Sr are now 4.74 to 4.87 Å away and 4 F are now 5.30 to 5.37 Å away), and lies 1.7 Å off the site. At a charge of 0, with one unpaired electron and 55% of the atoms' spin on four Sr, one F and one Te, it has 4 F at 2.63 to 2.71 Å, 5 Sr at 2.67 to 2.98 Å and 2 Te at 4.34 Å, where Te had 8 Sr at 3.52 Å, 8 F at 3.90 Å and 4 Te at 4.16 Å (of which 4 Sr are now 4.82 to 4.96 Å away, 2 Te are now 4.49 Å away and 4 F are now 5.62 to 5.68 Å away), and lies 1.9 Å off the site. At a charge of −1, it has 5 Sr at 2.54 to 2.79 Å and 4 F at 2.61 Å, where Te had 8 Sr at 3.52 Å, 8 F at 3.90 Å and 4 Te at 4.16 Å (of which 4 Sr are now 4.93 Å away, 4 Te are now 4.52 to 4.56 Å away and 4 F are now 5.83 Å away), and lies 2.0 Å off the site.", "At a charge of −1 it has moved so far that it is really an interstitial beside a vacancy. Only the nearest neighbours are listed, so longer bonds may be left out.", "HSE06 often makes so wide a gap too narrow, by a few tenths of an eV or, in the widest, by over 2 eV, so levels may lie further from one edge or both than is given, and one just inside the true gap may be missed."], "on_the_method": {"known_error": "This sort of defect wasn't checked systematically, but donors' levels deeper than 0.1 eV were 0.3 eV from measured ones on average, and anion vacancies' 0.5 eV."}}, "run_times": {"this_property": ["Our DFT code, r²SCAN single point (5 atoms, 72 k-points): 5 s on 4 vCPUs (Intel Xeon).", "Our DFT code, HSE06 single point (5 atoms, 72 k-points): 7 s on 16 vCPUs (AMD EPYC).", "Our DFT code, r²SCAN single point with band energies (5 atoms, 147 k-points, bands at 4 k-points): 6 s on 4 vCPUs (Intel Xeon).", "Our DFT code, r²SCAN DFPT Γ-point phonons, permittivity and Born charges with their ground state (5 atoms, 72 k-points, 243-point k-mesh for the density and further k-points of its own for the field's response): 68 s on 4 vCPUs (Intel Xeon).", "pydefect, finite-size charge corrections, 12 runs: 2 to 3 s each on 4 vCPUs (AMD EPYC), summing to 32 s.", "Its runs, timed or not, include those on the perfect crystal, and the semilocal search for the defect's structures."]}}